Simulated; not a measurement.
{"formula": "Sc2Co3Al9", "space_group": "Cmcm", "property": "relaxed structure and formation energy", "method": {"name": "r²SCAN", "program": "dft", "known_error": "On alloys and other crystals with few anions or none in our tests, it missed measured formation enthalpies by 0.05 eV per atom and volumes by 1.5% on average. Its competing phases and elements may have used any of our builds. Put on one zero, their energies agreed within 0.13 meV per atom in nine of ten, but about one magnetic run in fifty ended in another state."}, "notes": ["A learned potential took the relaxation's first steps, and DFT finished it. No distortion of lower symmetry was looked for, except any that an order of spins or orbitals brings, so the crystal may be unstable against one.", "The hull is built from a list of measured and predicted phases of these elements, in the same method. Most of those were relaxed by a learned potential and then loosely by DFT, which in a few left the potential's cell as it was.", "In our tests the cohesive energies of 22 transition metals missed by 0.4 eV per atom on average, and a compound carries its elements' errors in proportion.", "The states at the Fermi level are averaged over about 0.1 eV.", "A label such as Co1 counts that element's sites, in the structure's order.", "The formation energy is relative to hcp Sc (ferromagnetic in r²SCAN, unlike the real metal; the moments lower that metal by about 40 meV per Sc atom), ferromagnetic fcc Co (lower in r²SCAN than its usual form) and fcc Al.", "Our list of phases has no other structure of this formula, so none was compared.", "The relaxed crystal is itself among the listed phases, one from the Materials Project.", "r²SCAN puts the magnetic metals Cr, Fe and Co too low in energy beside many of their compounds, so one that has been made can seem unstable, most of all where that element is among its competing phases. In our tests, the formation energies of CoSb, Co₂P, Zr₂Co, HfCo₂, FeGe, FeSi and Cr₃Si lay about 0.1 to 0.2 eV per atom above measured ones, but those of Pt's alloys with Cr or Fe (CrPt₃, FePt, FePt₃ and Fe₃Pt) lay about as far below."], "values": {"formation_energy_eV_per_atom": -0.539, "energy_above_hull_meV_per_atom": 0, "cohesive_energy_eV_per_atom": 4.44, "band_gap_eV": 0.0, "states_at_fermi_level_per_eV_per_atom": 0.41, "unenhanced_sommerfeld_coefficient_mJ_per_K2_per_mol_of_atoms": 0.97, "density_g_per_cm3": 4.13, "volume_Å3_per_atom": 14.63, "magnetic_order": "none", "dimensions_of_bonding": 3, "is_polar": false, "nearest_neighbours_Å": {"Co–Al": 2.4, "Sc–Al": 2.86}, "neighbours": {"Sc": "11 Al at 2.86 to 2.99 Å and 6 Co (2 at 3.24, 2 at 3.31 and 2 at 3.32 Å)", "Co1": "8 Al (2 at 2.41, 2 at 2.44 and 4 at 2.53 Å) and 4 Sc at 3.24 Å", "Co2": "8 Al (4 at 2.40, 2 at 2.51 and 2 at 2.53 Å)", "Al1": "2 Co at 2.41 Å (138° apart), 8 Al (4 at 2.67, 2 at 2.79 and 2 at 3.06 Å) and 2 Sc at 2.88 Å [distorted icosahedron]", "Al2": "3 Co (1 at 2.44 and 2 at 2.51 Å), 8 Al at 2.61 to 3.12 Å and 2 Sc at 2.97 Å", "Al3": "2 Co at 2.40 Å (139° apart), 6 Al at 2.73 to 2.81 Å and 2 Sc at 2.86 and 2.99 Å", "Al4": "3 Co (1 at 2.40 and 2 at 2.53 Å), 5 Al at 2.66 to 2.75 Å and 3 Sc (1 at 2.90 and 2 at 2.92 Å)"}, "shortest_distances_of_other_pairs_Å": {"Sc–Sc": 3.99}, "lowest_mixture_of_other_formulas": [{"formula": "ScCoAl5", "space_group": "P4/mmm", "share_of_atoms": 0.5, "formation_energy_eV_per_atom": -0.477, "structure_is_by_analogy": true}, {"formula": "CoAl", "space_group": "Pm-3m", "share_of_atoms": 0.286, "formation_energy_eV_per_atom": -0.537, "structure_is_from": "the Materials Project"}, {"formula": "ScAl2", "space_group": "Fd-3m", "share_of_atoms": 0.214, "formation_energy_eV_per_atom": -0.53, "structure_is_from": "the Materials Project"}], "energy_above_that_mixture_meV_per_atom": -34}, "structure": {"cell": {"a": 12.474, "b": 7.299, "c": 9.001}, "sites": [["Sc", "8g", 0.1598, 0.1668, 0.25], ["Co", "4a", 0, 0, 0], ["Co", "8e", 0.3284, 0, 0], ["Al", "4c", 0, 0.8812, 0.25], ["Al", "8f", 0, 0.3295, 0.0443], ["Al", "8g", 0.1106, 0.5492, 0.25], ["Al", "16h", 0.1703, 0.165, 0.5735]], "relaxed_in": "r²SCAN", "before_relaxation": {"source": "a calculated one from the Materials Project", "space_group": "Cmcm", "cell": {"a": 12.471, "b": 7.293, "c": 9.005}, "sites": [["Sc", "8g", 0.1598, 0.1666, 0.25], ["Co", "4a", 0, 0, 0], ["Co", "8e", 0.3284, 0, 0], ["Al", "4c", 0, 0.8807, 0.25], ["Al", "8f", 0, 0.3296, 0.0446], ["Al", "8g", 0.1105, 0.5492, 0.25], ["Al", "16h", 0.1702, 0.1652, 0.5733]]}}, "notes_on_the_results": {"notes": ["No lower state came from starting with parallel or opposed spins."]}, "run_times": {"relaxation_and_ground_state": ["The learned potential PET-OMat, first guess at the structure, which DFT may not use (28 atoms): 11 s on 4 vCPUs (AMD EPYC).", "r²SCAN single point (28 atoms, 24 k-points, spin-polarised): 33 s on 4 vCPUs (AMD EPYC).", "r²SCAN single point, 10 runs: from 7 s (28 atoms, 96 k-points, light settings) to 29 s (28 atoms, 96 k-points, spin-polarised, light settings) on 16 vCPUs (AMD EPYC), summing to 3.0 min.", "r²SCAN relaxation (28 atoms, 96 k-points, 5 steps): 18 s on 16 vCPUs (AMD EPYC).", "r²SCAN single point with band energies (28 atoms, 128 k-points, bands at 123 k-points): 26 s on 16 vCPUs (AMD EPYC).", "Together these used 63 vCPU-minutes."]}}